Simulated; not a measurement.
{"material": "amorphous In₁₅Se₇₇Te₈", "nominal_atomic_percent": {"In": 15.0, "Se": 77.0, "Te": 8.0}, "how_its_cells_were_made": "A learned potential (a NEP) cooled 6 melts of about 100 atoms (starting temperature 1200 K) at 0.7 K/ps, under 0.3 GPa, and another, PET-MAD, annealed them. VASP, in r²SCAN+rVV10 without spin, then relaxed each glass's atoms and volume at 0 K. The melts were cooled under a load, which was chosen to bring six trial glasses near their measured densities. So fast a quench leaves more disorder than a real glass has, and the composition may really crystallise or unmix.", "cell": "Number 2 of 6. One cell's values scatter about the glass's.", "atoms_in_the_cell": {"In": 16, "Se": 79, "Te": 8}, "structure": {"method": "A learned potential's quench, last relaxed in r²SCAN+rVV10 by our DFT code.", "cubic_cell_side_angstrom": 14.49, "positions_angstrom": {"In": [[5.55, 7.35, 8.14], [3.37, 13.68, 0.24], [6.92, 13.97, 6.4], [6.71, 11.48, 9.63], [7.82, 9.8, 6.67], [8.49, 6.19, 5.5], [0.65, 12.45, 12.34], [0.48, 0.99, 5.33], [7.33, 2.59, 4.49], [2.03, 1.02, 10.83], [14.31, 13.16, 1.55], [6.59, 1.3, 1.18], [5.73, 3.31, 7.51], [0.33, 12.91, 8.29], [3.43, 3.22, 2.65], [0.56, 4.95, 3.95]], "Se": [[6.48, 5.03, 9.6], [2.15, 11.06, 8.91], [1.61, 14.03, 3.32], [6.76, 12.87, 11.82], [2.98, 7.47, 8.95], [12.51, 6.42, 1.55], [5.29, 13.72, 1.91], [5.68, 7.67, 12.52], [1.56, 5.08, 14.39], [10.03, 13.01, 8.18], [5.5, 9.23, 10.0], [7.7, 0.28, 8.75], [2.52, 1.85, 0.52], [2.41, 5.69, 2.04], [10.9, 3.62, 13.42], [10.28, 7.03, 11.06], [13.3, 7.45, 8.38], [5.46, 1.18, 9.06], [14.23, 14.18, 10.46], [13.03, 13.8, 6.24], [10.63, 2.56, 9.73], [11.59, 6.68, 12.94], [8.69, 12.03, 1.17], [3.9, 11.02, 4.14], [1.93, 7.0, 5.23], [13.16, 5.33, 9.3], [13.04, 11.86, 4.82], [7.82, 8.69, 2.43], [9.63, 4.55, 3.71], [8.24, 3.66, 6.69], [9.8, 8.24, 3.98], [2.34, 14.29, 7.06], [7.41, 10.84, 2.98], [6.05, 6.58, 4.51], [8.18, 1.11, 13.65], [12.74, 11.52, 13.0], [13.95, 2.48, 7.39], [2.18, 3.05, 4.9], [10.95, 4.71, 8.59], [9.25, 10.91, 8.86], [10.61, 13.87, 10.44], [12.63, 8.81, 1.91], [3.19, 13.5, 12.07], [6.03, 3.67, 2.49], [12.88, 5.61, 5.35], [0.27, 9.01, 2.76], [8.65, 13.49, 4.54], [0.19, 8.6, 5.13], [11.93, 13.72, 13.55], [2.25, 4.88, 10.53], [5.05, 1.85, 11.38], [8.5, 9.02, 13.62], [10.23, 1.7, 0.14], [1.26, 10.14, 10.8], [9.92, 10.18, 5.21], [0.97, 7.34, 13.74], [8.83, 0.93, 3.19], [1.76, 11.88, 4.41], [13.79, 3.4, 2.14], [4.59, 2.55, 14.06], [5.58, 8.61, 5.63], [5.85, 11.67, 7.1], [4.44, 5.3, 6.34], [12.94, 10.87, 8.15], [12.06, 2.74, 11.55], [9.5, 9.25, 11.5], [13.93, 6.83, 12.11], [10.03, 10.32, 0.47], [12.13, 12.48, 2.76], [2.39, 1.79, 8.35], [3.96, 9.19, 13.17], [7.22, 4.76, 13.34], [5.28, 1.33, 5.54], [13.92, 0.41, 14.14], [1.62, 11.68, 0.34], [1.03, 3.24, 11.7], [3.75, 9.32, 2.52], [12.89, 1.91, 3.67], [8.36, 7.43, 7.8]], "Te": [[5.83, 6.29, 0.29], [5.12, 4.51, 11.67], [5.3, 10.17, 0.62], [2.06, 5.44, 7.84], [10.01, 5.88, 1.58], [9.25, 12.46, 12.02], [12.04, 3.33, 5.94], [13.11, 9.48, 10.16]]}}, "density": {"method": "The volume that VASP's r²SCAN+rVV10 gave after the learned potential's quench.", "known_error": "It was about 4% under the measured density in 32 chalcogenide glasses and films.", "g_per_cm3": 4.96}, "thermal_conductivity": {"method": "Calculated by the harmonic theory of Allen and Feldman, in r²SCAN+rVV10 without spin, by our plane-wave PAW DFT code. That relaxed the cell's atoms again at its volume, to 0.003 eV/Å, and found its force constants by perturbation theory, at 300 eV and Γ. They were interpolated to 4×4×4 wavevectors, with the long-ranged forces of the Born charges. A mode's diffusivity sums its couplings to the others by the heat flux, and we gave that sum's delta function a Gaussian's standard deviation of 0.34 meV, which is four spacings of the lower half of the modes. The modes have Bose–Einstein statistics, and the structure is frozen at every temperature. Anharmonicity, the long free paths of sound waves, any electrons' heat and a film's interfaces are left out.", "known_error": "It usually reads low, and it failed its check on changes. For about 35 chalcogenide glasses and films at room temperature, it gave a median of about 0.75 of the measured value, and 0.6 to 1.15 for eight in ten. Most bulk selenides read about 0.7, as did Ge₂Sb₂Te₅, the best-measured film, while one laboratory's films and two Te-rich glasses mostly read high. It followed the changes among bulk Ge–Ga–Se glasses, but among like tellurides it did worse than assuming none. Other temperatures are unchecked, and many such glasses soften or crystallise below 600 K.", "at_300_k_w_per_m_k": 0.149, "along_x_y_and_z_at_300_k_w_per_m_k": [0.122, 0.16, 0.165], "by_temperature_w_per_m_k": {"100 K": 0.138, "150 K": 0.144, "200 K": 0.147, "250 K": 0.148, "300 K": 0.149, "400 K": 0.15, "500 K": 0.15, "600 K": 0.15}}, "dielectric_response": {"method": "Perturbation theory in r²SCAN+rVV10 by our DFT code, on one shifted k-point, with the ions' part from the harmonic modes at Γ. One soft mode can dominate that part in a cell.", "known_error": "These weren't checked against measurements, and defect levels in a quenched cell's gap can inflate them. In 99 chalcogenide cells the electronic constant was a median 6% above that of a method in VASP, and the static one 9%.", "electronic_dielectric_constant": 9.47, "static_dielectric_constant": 17.5, "mean_born_charges_e": {"In": 3.06, "Se": -0.77, "Te": 1.54}}, "run_times": ["r²SCAN+rVV10 relaxation, perturbation theory with a field and Allen–Feldman sums in our DFT code (103 atoms): 1,125 s on 16 vCPUs (AMD EPYC)."]}